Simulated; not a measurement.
{"material": "amorphous Y₉₁Al₉ oxide", "family": "amorphous high-κ oxides", "design": {"base": "Y", "second": "Al", "second_percent": 9, "third": null, "third_percent": 0, "fourth": null, "fourth_percent": 0, "nitrogen": 0}, "nominal_atomic_percent": {"Al": 3.6, "O": 60.0, "Y": 36.4}, "method": "One cell of this glass, which learned potentials quenched from the melt and DFT then relaxed. One cell's values scatter about the glass's. Springs kept the hot anions from pairing. So fast a quench leaves more disorder than a real glass has, and the composition may really crystallise or unmix. VASP then calculated the cells in r²SCAN+rVV10 at one k-point, without spin. A cell counts as relaxed if no force is over 0.15 eV/Å. A learned potential proposes how the ions follow a strain or a field, and directions in which it slides are pinned. That can leave one cell's modulus a fifth too high. The moduli are Voigt's averages, an upper bound. Neighbours are counted within 1.32 times the cation's usual distance to its three nearest anions, and their means are over the cations. The mean bond length averages each kind of bond's median. The formation energy is from the elements' crystals and molecules, whose runs had their own cutoff and k-meshes, with no correction. The electrons' responses are plain r²SCAN's. The spectrum is of independent electrons on a finer mesh, with the empty bands raised by HSE06's shift. Tauc's line is fitted where α is 30,000 to 200,000 per cm, and no gap is given where it ends well below the cells' lowest transitions. The index is at 633 nm, from ε∞ in a finite field, with that spectrum's dispersion.", "check_against_measurements": {"summary": "Against measurements on dense films and bulk glasses of oxides and oxynitrides, this method's mean error, and its root-mean-square error in a change, were: density 1% low and 5% (45 cases); Young's modulus 18% low and 21% (29 cases); index 1% high and 3% (34 cases); dielectric constant κ 3% low and 37% (76 cases); Tauc gap 13% low and 23% (31 cases, and 1 with no value). Over amorphous materials of all sorts, they were 1% high and 2% for 50 bond lengths, and 1% high and 13% for 53 coordination numbers. No formation energy or thermal conductivity was compared.", "properties": {"density": {"bar": "met", "least_change_taken_as_resolved": "12%"}, "Young's modulus": {"bar": "missed, with an error in a change of 21% (23% among films), against a bar of 11% and 64% for predicting no change", "least_change_taken_as_resolved": "26%"}, "refractive index": {"bar": "missed, with an error in a change of 4.1% among films, against a bar of 3.5% and 19% for predicting no change", "least_change_taken_as_resolved": "7%"}, "dielectric constant κ": {"bar": "missed, with an error in a change of 37% (45% among films), against a bar of 15% and 90% for predicting no change", "least_change_taken_as_resolved": "57%"}, "Tauc gap": {"bar": "missed, with an error in a change of 23%, against a bar of 9% and 39% for predicting no change", "least_change_taken_as_resolved": "26%"}, "mean bond length": {"bar": "missed, with an error in a change of 2.7% among films, against a bar of 2% and 22% for predicting no change", "least_change_taken_as_resolved": "4%"}, "mean coordination number": {"bar": "missed, with an error in a change of 13% (15% among films), against a bar of 10% and 69% for predicting no change", "least_change_taken_as_resolved": "17%"}}}, "atoms_in_the_cell": {"Al": 3, "O": 60, "Y": 37}, "density_g_per_cm3": 5.068, "youngs_modulus_gpa": 110.753, "mean_coordination": 6.0, "mean_bond_length_angstrom": 2.269, "formation_energy_ev_per_atom": -3.777, "static_dielectric_constant": 17.949, "refractive_index": 1.98, "tauc_gap_ev": 5.276, "bulk_modulus_gpa": 104.958, "shear_modulus_gpa": 41.821, "electronic_dielectric_constant": 3.812, "hse06_gap_between_levels_at_gamma_ev": 4.804, "failures": [], "structure_from_the_learned_potential": {"cubic_cell_side_angstrom": 11.238, "positions_angstrom": {"Al": [[7.915, 8.052, 8.419], [9.007, 4.365, 0.086], [3.026, 9.778, 9.017]], "O": [[2.111, 3.892, 1.01], [1.698, 5.14, 9.282], [5.242, 0.8, 6.214], [10.227, 3.758, 1.21], [4.48, 7.981, 1.821], [1.214, 8.717, 4.288], [4.129, 7.056, 5.36], [7.133, 5.601, 4.163], [7.807, 8.734, 0.431], [6.29, 8.37, 9.018], [10.191, 4.56, 9.936], [3.893, 0.803, 0.799], [2.213, 6.561, 0.467], [10.502, 1.634, 4.27], [1.888, 3.367, 3.852], [1.809, 6.195, 3.468], [7.86, 3.311, 10.516], [3.935, 11.164, 8.526], [2.146, 2.281, 9.365], [7.577, 8.241, 3.405], [10.189, 10.269, 6.045], [8.361, 5.863, 0.713], [9.457, 7.359, 8.994], [3.362, 8.473, 7.839], [3.715, 8.998, 10.432], [10.425, 4.916, 4.088], [0.473, 7.697, 7.233], [8.012, 10.895, 4.347], [4.839, 1.775, 3.427], [7.77, 1.242, 7.831], [6.134, 9.368, 6.12], [8.383, 9.721, 8.05], [4.286, 9.555, 4.065], [6.277, 0.408, 10.102], [10.076, 4.558, 7.02], [10.532, 1.954, 7.064], [7.607, 2.67, 2.391], [1.942, 11.038, 6.111], [1.772, 9.772, 1.237], [5.038, 6.276, 10.809], [6.069, 10.709, 2.076], [2.358, 0.375, 3.453], [4.693, 5.199, 3.108], [5.015, 3.368, 0.272], [4.844, 3.043, 8.69], [1.306, 10.278, 9.115], [7.675, 3.009, 5.422], [7.509, 7.147, 6.961], [9.461, 7.151, 5.068], [10.454, 1.424, 9.774], [10.098, 9.7, 10.362], [0.656, 1.625, 1.118], [4.38, 5.71, 8.299], [8.421, 0.594, 0.799], [1.971, 2.518, 6.602], [10.694, 7.076, 1.833], [10.377, 10.675, 2.298], [4.512, 3.593, 5.742], [1.5, 5.218, 6.295], [7.337, 4.35, 7.924]], "Y": [[5.69, 8.347, 11.196], [8.828, 6.352, 3.008], [6.031, 4.502, 9.823], [9.143, 3.061, 8.534], [6.33, 1.5, 1.031], [9.537, 7.639, 11.201], [3.769, 10.216, 1.994], [0.321, 10.915, 0.225], [6.225, 3.581, 3.756], [0.606, 4.743, 2.42], [0.335, 6.845, 5.151], [10.687, 9.328, 8.109], [5.469, 7.4, 3.632], [6.053, 10.715, 7.917], [0.655, 3.193, 10.71], [8.276, 5.261, 6.038], [4.149, 1.49, 10.022], [5.855, 11.027, 4.349], [2.674, 2.056, 2.108], [8.531, 0.12, 9.932], [3.889, 5.228, 1.124], [2.89, 9.1, 5.664], [8.199, 10.036, 2.155], [3.092, 6.884, 9.724], [0.186, 3.384, 5.527], [3.294, 1.519, 5.221], [11.165, 5.851, 8.296], [1.52, 7.837, 2.036], [8.997, 1.029, 5.818], [0.396, 10.817, 4.172], [3.193, 5.076, 4.765], [9.69, 1.815, 2.193], [6.139, 2.699, 6.973], [1.09, 0.998, 7.893], [2.969, 3.999, 7.9], [5.264, 7.342, 7.208], [8.293, 8.929, 5.512]]}}, "structure_relaxed_by_dft": {"cubic_cell_side_angstrom": 11.237, "positions_angstrom": {"Al": [[7.916, 8.041, 8.415], [8.995, 4.364, 0.087], [3.038, 9.789, 9.014]], "O": [[2.112, 3.922, 1.024], [1.697, 5.127, 9.298], [5.248, 0.801, 6.196], [10.208, 3.768, 1.221], [4.489, 7.938, 1.813], [1.226, 8.713, 4.292], [4.113, 7.061, 5.361], [7.119, 5.608, 4.175], [7.814, 8.753, 0.408], [6.292, 8.341, 9.021], [10.179, 4.562, 9.943], [3.895, 0.789, 0.788], [2.206, 6.614, 0.442], [10.514, 1.641, 4.275], [1.904, 3.348, 3.874], [1.79, 6.175, 3.464], [7.856, 3.287, 10.525], [3.922, 11.183, 8.499], [2.143, 2.274, 9.384], [7.58, 8.237, 3.395], [10.187, 10.268, 6.045], [8.328, 5.863, 0.697], [9.455, 7.353, 8.989], [3.39, 8.491, 7.836], [3.732, 9.025, 10.435], [10.404, 4.906, 4.119], [0.482, 7.697, 7.25], [8.009, 10.896, 4.336], [4.839, 1.783, 3.415], [7.765, 1.235, 7.822], [6.116, 9.357, 6.1], [8.369, 9.711, 8.038], [4.286, 9.548, 4.038], [6.27, 0.392, 10.09], [10.081, 4.551, 7.037], [10.534, 1.943, 7.067], [7.606, 2.658, 2.403], [1.938, 11.044, 6.09], [1.747, 9.762, 1.235], [5.029, 6.28, 10.794], [6.068, 10.698, 2.057], [2.373, 0.379, 3.427], [4.686, 5.194, 3.121], [5.003, 3.374, 0.295], [4.852, 3.044, 8.696], [1.316, 10.267, 9.114], [7.681, 3.011, 5.423], [7.517, 7.152, 6.947], [9.467, 7.154, 5.062], [10.452, 1.409, 9.776], [10.107, 9.69, 10.359], [0.667, 1.648, 1.13], [4.374, 5.711, 8.29], [8.422, 0.6, 0.795], [1.978, 2.515, 6.619], [10.655, 7.081, 1.838], [10.373, 10.693, 2.297], [4.511, 3.59, 5.742], [1.501, 5.211, 6.307], [7.338, 4.352, 7.929]], "Y": [[5.7, 8.351, 11.195], [8.824, 6.34, 3.009], [6.035, 4.504, 9.837], [9.138, 3.047, 8.541], [6.329, 1.505, 1.027], [9.531, 7.63, 11.194], [3.754, 10.192, 1.96], [0.32, 10.933, 0.218], [6.218, 3.582, 3.757], [0.6, 4.683, 2.464], [0.341, 6.849, 5.17], [10.688, 9.335, 8.108], [5.474, 7.4, 3.639], [6.047, 10.717, 7.904], [0.665, 3.213, 10.716], [8.288, 5.258, 6.037], [4.152, 1.488, 10.017], [5.848, 11.026, 4.325], [2.718, 2.073, 2.094], [8.523, 0.103, 9.938], [3.878, 5.288, 1.138], [2.914, 9.108, 5.664], [8.202, 10.034, 2.151], [3.094, 6.897, 9.704], [0.187, 3.375, 5.552], [3.289, 1.534, 5.206], [11.162, 5.849, 8.311], [1.473, 7.83, 2.043], [8.997, 1.026, 5.81], [0.42, 10.824, 4.162], [3.195, 5.082, 4.773], [9.689, 1.806, 2.197], [6.141, 2.703, 6.974], [1.103, 0.99, 7.898], [2.971, 3.998, 7.91], [5.275, 7.337, 7.199], [8.294, 8.931, 5.513]]}}, "run_times": ["melt and quench on the learned potential PET-MAD-S 1.6 (with VASP's single points, to correct its pressure), 6 runs (100 atoms): 5,795 to 10,186 s each on 4 vCPUs (AMD EPYC).", "r²SCAN+rVV10 relaxation in VASP, 6 runs (100 atoms): 400 to 1,085 s each on 16 vCPUs (AMD EPYC).", "r²SCAN response to a field in VASP, 4 runs (100 atoms): 1,410 to 2,270 s each on 16 vCPUs (AMD EPYC, Intel Xeon).", "r²SCAN+rVV10 force constants in VASP, 4 runs (100 atoms): 630 to 756 s each on 16 vCPUs (AMD EPYC, Intel Xeon).", "r²SCAN+rVV10 elastic constants in VASP, 6 runs (100 atoms): 788 to 1,723 s each on 16 vCPUs (AMD EPYC, Intel Xeon).", "HSE06 levels in VASP, 4 runs (100 atoms): 346 to 524 s each on 16 vCPUs (AMD EPYC).", "r²SCAN optical spectrum in VASP, 4 runs (100 atoms): 861 to 1,380 s each on 16 vCPUs (AMD EPYC, Intel Xeon)."]}